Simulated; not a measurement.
{"material": "amorphous SiO₂/largely crystalline HfO₂ with an oxide layer of C, at 10.9×10¹⁴ cations/cm²", "family": "thinner and thicker dipole layers between amorphous silica and largely crystalline hafnia", "design": {"dopant": "C", "codopant": null, "share": 50, "cations": 12}, "added_cations_1e14_per_cm2": {"C": 10.88}, "method": "Learned potentials made this structure. NEP89 quenched the two films, and PET-MAD relaxed them, and then, with every mass set to 25 u, melted the middle of the stack at 5000 K, held it at 3200 K for 4.5 ps, cooled it to 1400 K in 9 ps and then to 100 K, and relaxed it. r²SCAN at 500 eV (PAW, Γ point, dipole correction) then relaxed it for up to 12 steps, towards 0.12 eV/Å. Atoms tagged 0 stayed where the potentials put them, and those tagged 2 moved as one body. The undoped stacks' and crystalline oxides' values were calculated beforehand in the DFT code, with the same PAW files. A threshold shift is the vacuum step of a blank, which is the same stack with a layer of HfO₂, less this stack's. In trials with C alone, at eight cations a cell, no chain of bonds joined the silica to the hafnia in 12 of 16 cells. The shift of such a cell is that of two separate faces with the oxide between them, and not of a bonded gate stack. About half of the carbon was free CO₂. The blank's layer has as many cations as this one. What HSE06 adds to the blank is taken from a blank with eight. No cell was tested for whether bonds still join the silica to the hafnia.", "check_against_measurements": "At this dose the method failed its check. With La, Al and Y, mean shifts from the blank were 0.37 V off, where predicting no shift gives 0.29, though the three came out in the measured order. From the stack with no layer, which wasn't the check's zero, they were 0.20 V off. The measured values were interpolated or scaled from other doses, and the other elements and quantities are unchecked at this one. No measured shift was compared for C.", "limits": "There is no silicon channel, gate metal or fixed charge, and the layer was put at the interface by hand. The potentials have no explicit long-range electrostatics. PET-MAD's energies favour large dipoles more than r²SCAN's do, so it probably exaggerates differences between layers. The slab's free faces can set its gap. The melt's height is fixed by an assumed volume for each oxide, which the added thickness mostly repeats.", "note": "This is one small glass. Its step scatters from glass to glass by 0.6 to 1.2 V, depending on the layer, so only the mean of many is a prediction. A state's shares are as the DFT code divides it among the atoms, and another division would give other shares.", "zero_of_the_shifts": "The blank only adds HfO₂ to HfO₂, which should shift nothing, yet its vacuum step lies 0.41 ± 0.05 V from that of the stack with no layer, for an unknown cause. So the zero of these shifts is unsure by about that much, and those from the blank were mostly more negative than the measured ones.", "r2SCAN": {"vacuum_step_hafnia_less_silica_eV": 0.748, "slab_gap_eV": 3.526, "highest_filled_state_shares": {"Si": 0.0, "O": 0.95, "Hf": 0.05, "C": 0.0}, "lowest_empty_state_shares": {"Si": 0.03, "O": 0.41, "Hf": 0.04, "C": 0.53}, "threshold_shift_V": -2.097, "largest_force_left_eV_per_angstrom": 2.737, "dopants": {"C": {"effective_coordination_number": 1.92, "oxygen_bond_angstrom": 1.157, "share_of_its_oxygens_on_Si": 0.0, "share_of_its_oxygens_on_Hf": 0.09}}, "Si_O_Si_bridges": 48, "oxygens_on_one_Si": 0, "O_O_bonds": 1}, "structure_from_the_learned_potentials": {"cell_angstrom": [10.5, 10.5, 32.0], "elements": "Si O Si Si Si O O O O Si O O Si O O O O O Si O O Si O O Si Si O Si O Si O O O O Si O O Si O Si O O O Si Si O Si Si Si O Si O O O Si O O O O O O O O Si O O O O O Si O O O Hf Hf Hf Hf Hf Hf O Hf O Hf O O O O O Hf Hf O O O O Hf O O O Hf O O O O O Hf O O O O Hf Hf Hf Hf O O O O O O O O Hf O Hf O O O Hf O O O O Hf O O O O Hf O Hf O O Hf O O O O O C O O O O C C C O C O C O O O O C C O O O C O O O O O C C O O C", "tags": "111101100011101111100011001001100010010001111001001111000110010000110111121221211111212122211222211112121211212212112211112112211122112222221222111111111111111111111111111111111111", "positions_angstrom": [[9.317, 8.603, 11.68], [8.9, 10.146, 11.776], [6.57, 7.598, 11.772], [2.274, 7.248, 9.364], [8.864, 7.868, 6.258], [10.153, 2.03, 11.742], [1.662, 5.948, 10.137], [5.533, 2.681, 6.595], [7.373, 4.471, 5.955], [2.384, 2.802, 8.811], [3.013, 9.409, 12.654], [9.284, 3.926, 10.238], [5.089, 4.851, 11.595], [10.433, 10.126, 8.486], [4.396, 9.992, 10.371], [8.74, 1.212, 9.688], [9.348, 8.059, 10.134], [3.257, 1.707, 9.603], [8.054, 7.46, 9.327], [9.747, 3.645, 5.306], [7.304, 3.575, 8.399], [9.928, 2.061, 5.687], [5.94, 6.132, 12.126], [0.313, 8.593, 12.312], [4.35, 5.27, 8.715], [6.373, 3.944, 7.106], [2.264, 8.399, 10.488], [0.784, 9.171, 7.474], [3.167, 4.187, 8.596], [2.018, 5.481, 11.666], [0.873, 4.365, 11.963], [6.188, 0.344, 5.577], [8.029, 0.079, 7.422], [1.421, 7.861, 8.16], [0.122, 3.354, 10.929], [2.064, 2.247, 7.348], [4.922, 0.519, 7.929], [5.969, 1.932, 11.765], [10.311, 8.581, 6.337], [8.949, 4.845, 6.088], [3.718, 6.763, 8.795], [2.082, 6.811, 12.602], [8.093, 7.76, 12.39], [8.528, 4.498, 8.949], [4.6, 0.824, 9.477], [1.906, 10.106, 6.791], [2.13, 1.106, 6.214], [8.84, 1.165, 11.308], [5.07, 1.144, 6.429], [5.334, 5.141, 7.447], [4.475, 9.846, 11.996], [5.535, 8.684, 12.369], [5.776, 1.698, 10.168], [7.933, 5.876, 9.488], [7.746, 10.481, 5.816], [3.649, 1.097, 5.631], [9.071, 6.394, 5.583], [5.247, 4.897, 9.994], [5.602, 3.445, 12.202], [9.815, 1.931, 7.316], [0.899, 1.515, 5.216], [5.054, 0.791, 12.524], [9.45, 4.824, 7.645], [9.256, 0.728, 8.254], [8.181, 7.773, 7.743], [7.981, 8.925, 5.376], [3.484, 4.839, 11.869], [7.55, 1.786, 12.047], [8.751, 1.072, 5.099], [1.899, 8.348, 12.066], [6.736, 7.947, 10.163], [1.072, 2.995, 9.69], [7.041, 8.655, 21.23], [7.038, 9.126, 26.472], [8.789, 7.504, 21.628], [8.788, 6.542, 25.373], [5.285, 1.291, 25.37], [3.567, 4.878, 22.75], [5.286, 6.54, 25.374], [5.773, 1.208, 17.207], [7.018, 4.873, 22.749], [5.287, 1.012, 23.256], [8.656, 2.275, 21.552], [5.291, 8.989, 23.035], [1.784, 10.421, 26.841], [8.742, 3.757, 22.977], [0.041, 5.134, 24.894], [0.039, 8.546, 21.26], [0.037, 9.129, 26.473], [1.786, 6.541, 25.377], [0.033, 10.383, 24.889], [1.757, 1.062, 23.197], [3.556, 8.665, 21.228], [3.534, 10.378, 24.886], [0.037, 3.877, 26.475], [7.037, 2.404, 25.082], [1.784, 2.727, 26.898], [1.809, 6.268, 23.229], [0.041, 4.769, 22.757], [7.003, 6.211, 21.258], [1.893, 3.194, 19.039], [8.788, 7.978, 26.9], [3.892, 3.727, 17.994], [5.286, 10.419, 26.843], [3.54, 10.094, 22.737], [0.037, 7.659, 25.082], [3.976, 5.632, 14.928], [7.89, 9.002, 16.58], [8.784, 10.42, 26.847], [1.924, 2.286, 21.562], [8.788, 1.291, 25.372], [3.537, 9.127, 26.471], [7.049, 10.09, 22.744], [1.786, 7.981, 26.901], [1.839, 3.759, 22.98], [1.707, 3.761, 14.83], [7.038, 10.377, 24.887], [3.536, 7.653, 25.085], [5.288, 6.287, 23.231], [8.796, 1.059, 23.198], [5.297, 3.737, 23.082], [5.299, 2.263, 21.672], [0.036, 2.411, 25.08], [5.287, 7.527, 21.619], [2.076, 6.804, 15.553], [7.037, 7.654, 25.083], [8.783, 5.169, 26.844], [1.812, 7.494, 21.616], [8.805, 9.003, 23.019], [3.61, 0.981, 21.266], [5.286, 2.727, 26.897], [3.532, 5.126, 24.891], [0.052, 10.114, 22.663], [6.97, 3.446, 21.189], [7.034, 5.128, 24.889], [3.535, 2.404, 25.083], [5.284, 5.168, 26.847], [3.535, 3.876, 26.474], [8.788, 2.728, 26.9], [1.784, 1.293, 25.369], [0.668, 10.282, 15.075], [5.287, 7.978, 26.897], [7.036, 3.875, 26.472], [1.786, 5.17, 26.853], [3.397, 9.83, 16.489], [6.25, 3.01, 15.825], [7.777, 4.932, 18.697], [6.966, 0.967, 21.272], [4.252, 9.276, 15.939], [3.454, 2.289, 14.433], [8.881, 2.287, 18.939], [3.576, 6.214, 21.263], [8.588, 4.32, 14.076], [8.727, 9.427, 17.26], [3.017, 6.216, 15.221], [6.002, 2.108, 16.507], [6.382, 6.244, 16.641], [8.241, 5.952, 18.945], [0.021, 6.083, 21.285], [8.855, 3.24, 14.395], [1.174, 7.24, 18.105], [1.793, 9.002, 23.008], [0.806, 0.588, 20.809], [3.63, 3.449, 21.198], [9.374, 2.917, 18.093], [1.53, 7.333, 19.16], [8.762, 6.275, 23.233], [5.102, 8.699, 15.402], [9.847, 0.578, 20.904], [2.898, 3.466, 18.518], [5.021, 7.099, 18.315], [9.565, 9.843, 17.948], [8.72, 6.993, 19.177], [0.037, 3.146, 21.317], [9.122, 2.16, 14.728], [2.586, 3.031, 14.624], [0.97, 0.557, 15.879], [1.264, 1.341, 16.684], [9.84, 3.551, 17.251], [5.692, 6.674, 17.46]]}, "structure_after_r2SCAN": {"cell_angstrom": [10.5, 10.5, 32.0], "elements": "Si O Si Si Si O O O O Si O O Si O O O O O Si O O Si O O Si Si O Si O Si O O O O Si O O Si O Si O O O Si Si O Si Si Si O Si O O O Si O O O O O O O O Si O O O O O Si O O O Hf Hf Hf Hf Hf Hf O Hf O Hf O O O O O Hf Hf O O O O Hf O O O Hf O O O O O Hf O O O O Hf Hf Hf Hf O O O O O O O O Hf O Hf O O O Hf O O O O Hf O O O O Hf O Hf O O Hf O O O O O C O O O O C C C O C O C O O O O C C O O O C O O O O O C C O O C", "tags": "111101100011101111100011001001100010010001111001001111000110010000110111121221211111212122211222211112121211212212112211112112211122112222221222111111111111111111111111111111111111", "positions_angstrom": [[9.322, 8.668, 11.668], [8.886, 10.204, 11.753], [6.589, 7.656, 11.784], [2.283, 7.266, 9.364], [8.864, 7.868, 6.258], [10.15, 2.078, 11.761], [1.654, 5.991, 10.16], [5.533, 2.681, 6.595], [7.373, 4.471, 5.955], [2.384, 2.802, 8.811], [3.016, 9.48, 12.642], [9.309, 3.959, 10.228], [5.094, 4.915, 11.604], [10.433, 10.126, 8.486], [4.444, 10.024, 10.385], [8.755, 1.254, 9.678], [9.347, 8.089, 10.134], [3.246, 1.695, 9.598], [8.057, 7.475, 9.329], [9.747, 3.645, 5.306], [7.304, 3.575, 8.399], [9.928, 2.061, 5.687], [5.975, 6.181, 12.113], [0.33, 8.7, 12.271], [4.35, 5.27, 8.715], [6.373, 3.944, 7.106], [2.307, 8.428, 10.476], [0.784, 9.171, 7.474], [3.167, 4.187, 8.596], [2.014, 5.546, 11.696], [0.887, 4.41, 11.986], [6.188, 0.344, 5.577], [8.029, 0.079, 7.422], [1.421, 7.861, 8.16], [0.138, 3.398, 10.948], [2.064, 2.247, 7.348], [4.922, 0.519, 7.929], [5.963, 1.996, 11.758], [10.311, 8.581, 6.337], [8.949, 4.845, 6.088], [3.718, 6.763, 8.795], [2.046, 6.889, 12.614], [8.107, 7.834, 12.399], [8.523, 4.512, 8.947], [4.612, 0.848, 9.476], [1.906, 10.106, 6.791], [2.13, 1.106, 6.214], [8.837, 1.228, 11.299], [5.07, 1.144, 6.429], [5.334, 5.141, 7.447], [4.493, 9.9, 12.011], [5.539, 8.726, 12.39], [5.755, 1.767, 10.162], [7.93, 5.891, 9.496], [7.746, 10.481, 5.816], [3.649, 1.097, 5.631], [9.071, 6.394, 5.583], [5.24, 4.917, 10.002], [5.58, 3.499, 12.217], [9.815, 1.931, 7.316], [0.899, 1.515, 5.216], [5.063, 0.85, 12.524], [9.45, 4.824, 7.645], [9.256, 0.728, 8.254], [8.181, 7.773, 7.743], [7.981, 8.925, 5.376], [3.492, 4.942, 11.888], [7.548, 1.863, 12.027], [8.751, 1.072, 5.099], [1.911, 8.42, 12.047], [6.75, 7.988, 10.171], [1.099, 3.017, 9.727], [7.339, 8.71, 21.478], [7.346, 9.147, 26.738], [9.088, 7.542, 21.889], [9.096, 6.563, 25.639], [5.594, 1.311, 25.636], [3.864, 4.913, 23.008], [5.594, 6.56, 25.64], [6.348, 1.917, 17.052], [7.321, 4.918, 23.01], [5.601, 1.035, 23.517], [8.964, 2.32, 21.851], [5.594, 9.016, 23.293], [2.093, 10.442, 27.107], [9.054, 3.796, 23.256], [0.349, 5.154, 25.16], [0.342, 8.59, 21.514], [0.346, 9.15, 26.739], [2.094, 6.561, 25.643], [0.342, 10.404, 25.154], [2.061, 1.08, 23.464], [3.844, 8.716, 21.494], [3.843, 10.399, 25.152], [0.345, 3.898, 26.74], [7.346, 2.424, 25.348], [2.093, 2.748, 27.164], [2.11, 6.288, 23.488], [0.358, 4.806, 23.02], [7.312, 6.255, 21.495], [2.262, 2.54, 19.343], [9.096, 7.999, 27.166], [3.848, 3.544, 17.978], [5.594, 10.44, 27.109], [3.84, 10.131, 23.008], [0.346, 7.68, 25.348], [4.249, 6.03, 14.647], [7.42, 9.512, 17.833], [9.093, 10.44, 27.113], [2.227, 2.308, 21.838], [9.096, 1.312, 25.638], [3.845, 9.147, 26.737], [7.35, 10.128, 23.005], [2.095, 8.001, 27.167], [2.148, 3.782, 23.251], [1.877, 4.203, 14.951], [7.347, 10.397, 25.153], [3.844, 7.674, 25.351], [5.6, 6.314, 23.476], [9.109, 1.084, 23.475], [5.593, 3.771, 23.347], [5.602, 2.312, 21.944], [0.344, 2.432, 25.346], [5.581, 7.577, 21.878], [2.83, 7.689, 15.503], [7.346, 7.674, 25.349], [9.092, 5.19, 27.11], [2.109, 7.531, 21.927], [9.104, 9.031, 23.273], [3.918, 1.019, 21.547], [5.595, 2.748, 27.163], [3.841, 5.147, 25.157], [0.348, 10.151, 22.932], [7.276, 3.497, 21.47], [7.342, 5.148, 25.155], [3.844, 2.425, 25.349], [5.593, 5.189, 27.113], [3.844, 3.896, 26.74], [9.096, 2.748, 27.166], [2.092, 1.313, 25.635], [0.222, 10.285, 15.576], [5.595, 7.999, 27.163], [7.345, 3.896, 26.738], [2.095, 5.191, 27.119], [3.548, 10.883, 17.35], [6.368, 3.904, 15.835], [7.7, 5.332, 18.729], [7.28, 1.015, 21.539], [4.25, 10.383, 16.578], [3.521, 2.563, 14.897], [9.148, 2.691, 19.332], [3.863, 6.266, 21.521], [8.72, 4.647, 13.649], [8.445, 9.913, 18.148], [3.535, 6.863, 15.063], [6.35, 2.912, 16.445], [6.133, 7.132, 16.838], [8.29, 6.237, 19.106], [0.342, 6.129, 21.536], [8.843, 3.686, 14.29], [1.568, 7.559, 18.292], [2.085, 9.03, 23.282], [1.093, 0.626, 21.092], [3.923, 3.497, 21.441], [9.841, 3.481, 18.816], [1.831, 7.538, 19.387], [9.068, 6.302, 23.482], [4.935, 9.866, 15.803], [10.122, 0.637, 21.151], [3.075, 3.042, 18.681], [5.055, 7.734, 18.816], [9.47, 10.302, 18.441], [8.934, 7.157, 19.416], [0.351, 3.204, 21.574], [8.976, 2.728, 14.948], [2.699, 3.384, 14.925], [0.567, 0.746, 16.099], [0.918, 1.734, 16.592], [10.493, 4.268, 18.266], [5.602, 7.442, 17.824]]}, "run_times": ["melt and quench of 2 cells with the learned potential PET-MAD, 64 runs (180 atoms): 2,877 to 6,051 s each on 4 vCPUs (AMD EPYC, Intel Xeon).", "r²SCAN relaxation, 117 runs (180 atoms): 285 to 1,718 s each on 16 vCPUs (AMD EPYC, Intel Xeon).", "HSE06 single point, 3 runs (180 atoms): 545 to 676 s each on 16 vCPUs (AMD EPYC).", "r²SCAN relaxation, 4 runs (180 atoms): 902 to 1,943 s each on 16 vCPUs (AMD EPYC, Intel Xeon)."]}